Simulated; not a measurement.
{"formula": "Yb8Tl3", "space_group": "P-1", "property": "a calculation that gave no result", "of": {"calculation": "a core-hole calculation", "settings": {"element": "Yb"}}, "method": {"name": "a core-hole calculation in r²SCAN, for the crystal as relaxed in r²SCAN", "program": "VASP 6.6.1"}, "notes": ["The remaining notes are on the crystal's structure and ground state.", "r²SCAN binds trivalent Yb too weakly, by about 0.6 eV for each Yb atom beyond its usual error, and divalent YbCl₂ by 0.4, in our tests against measurement. It also puts Yb's filled 4f levels too high, which narrows the gap of a compound of divalent Yb or closes it."], "caution": "The crystal's structure or ground state is in some doubt; see the notes after the results.", "structure": {"cell": {"a": 9.307, "b": 9.347, "c": 9.462, "alpha": 98.95, "beta": 101.22, "gamma": 119.66}, "sites": [["Yb", "2i", 0.0353, 0.7032, 0.1476], ["Yb", "2i", 0.0312, 0.7006, 0.7909], ["Yb", "2i", 0.1706, 0.1184, 0.386], ["Yb", "2i", 0.2016, 0.4945, 0.6158], ["Yb", "2i", 0.2687, 0.1552, 0.7934], ["Yb", "2i", 0.3798, 0.3988, 0.1441], ["Yb", "2i", 0.4188, 0.7673, 0.3916], ["Yb", "2i", 0.4624, 0.0619, 0.173], ["Tl", "1a", 0, 0, 0], ["Tl", "1h", 0.5, 0.5, 0.5], ["Tl", "2i", 0.1764, 0.8378, 0.5273], ["Tl", "2i", 0.3274, 0.6627, 0.9999]], "relaxed_in": "r²SCAN", "starting_structure": "a calculated one from the Materials Project"}, "ground_state": {"method": "r²SCAN", "program": "our DFT code", "energy_above_hull_meV_per_atom": 20, "magnetic_order": "none"}, "notes_on_the_results": {"notes": ["It was stopped before it finished.", "The remaining notes are on the crystal's structure and ground state.", "Spin–orbit coupling takes the ground state's density of states at the Fermi level from 0.86 to 4.27 per eV per atom. So large a change may come from a sharp peak, and is then unreliable."]}, "run_times": {"this_calculation": ["VASP, r²SCAN ground state with its core levels, unfinished (22 atoms, 180 k-points): 16 h on 16 vCPUs (AMD EPYC)."]}}